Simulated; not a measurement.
{"formula": "Na5Hf2F13", "space_group": "C2/m", "property": "point defect", "of": {"defect": "Hf vacancy"}, "method": {"name": "r²SCAN supercell at one k-point, searched from several starting structures in PBEsol, corrected for its size, and set against HSE06's band edges", "program": "VASP 6.6.1, with our DFT code for the band edges and the permittivity, and pydefect 0.10.1 for the correction"}, "notes": ["Charges from +4 to −4 were calculated, in a supercell of 60 atoms whose images lie 9.9 Å apart. There, at one mean-value k-point, away from Γ, VASP relaxed 69 defect structures with PBEsol, and then, with r²SCAN, the best at each charge that the defect held. A relaxation stops, often at its first step in the second functional, once it is predicted to gain under 4 meV more in the first or 8 meV in the second, and that gain is counted. One that runs out of steps may have up to 50 meV left. The size correction (after Kumagai and Oba) uses a static permittivity of 5.8 to 6.8 by axis.", "Only the nearest neighbours are listed, so longer bonds may be left out.", "The remaining notes are on the crystal's structure and ground state.", "The gap of a halide in r²SCAN is typically 25 to 35% too narrow, by our tests."], "caution": "Some of these results are doubtful; see the notes after them.", "values": {"stable_charges": null, "transition_levels": null}, "structure": {"cell": {"a": 11.526, "b": 5.476, "c": 8.376, "beta": 97.25}, "sites": [["Na", "2a", 0, 0, 0], ["Na", "4i", 0.164, 0, 0.4278], ["Na", "4i", 0.2777, 0, 0.8456], ["Hf", "4i", 0.4268, 0, 0.2558], ["F", "2d", 0, 0.5, 0.5], ["F", "8j", 0.0619, 0.2618, 0.2498], ["F", "8j", 0.1337, 0.2741, 0.9303], ["F", "8j", 0.1814, 0.2624, 0.6429]], "relaxed_in": "r²SCAN", "starting_structure": "a measured one from the Crystallography Open Database"}, "ground_state": {"method": "r²SCAN", "program": "our DFT code", "energy_above_hull_meV_per_atom": 0, "magnetic_order": "none"}, "notes_on_the_results": {"notes": ["The band edges are HSE06's, by our DFT code, 9.0 eV apart. Aligned by the mean electrostatic potential, HSE06's valence-band top lies 1.06 eV below r²SCAN's, and its conduction-band bottom 0.36 eV above r²SCAN's, whose gap is 7.60 eV with the supercell's settings. These values leave out spin–orbit coupling, which hardly changes the ground state's gap. Unless it is said below, a deep level stays put while those edges move, so its depth changes by that edge's shift.", "The defect's levels aren't settled, since at a charge of +4, +2, +1 and 0 a run didn't finish or didn't settle, and at a charge of −1, −2, −3 and −4 the whole cell rearranged. Started from the same rearrangement, the perfect supercell gains nothing that matters in PBEsol, so the rearrangement is the defect's own, and reaches too far for this cell.", "The study goes on without counting those runs of the defect, so none of the numbers below is settled. That leaves no calculated state at a charge of +4, −2, −3 and −4, though one there may be stable. It may lie far lower, so any formation energy below may be far too high, and any charge beyond those that were calculated is a guess. As the Fermi level rises through the gap, the defect's charge goes from +2 to +1, then 0, then −1. (+2/+1) lies 0.56 eV above the valence-band top and 8.46 eV below the conduction-band bottom. (+1/0) lies 1.72 eV above the valence-band top and 7.30 eV below the conduction-band bottom. (0/−1) lies 2.61 eV above the valence-band top and 6.41 eV below the conduction-band bottom.", "At a charge of −1, with one unpaired electron and 99% of the atoms' spin on six F, one F atom nearby moves 1.5 Å, and then has 1 Hf at 2.01 Å and 2 Na at 2.23 to 2.27 Å, while one other F atom moves 0.8 Å towards the site. At a charge of 0, one F atom nearby moves 1.4 Å, and then has 2 F at 1.71 Å, while 4 other F atoms move 0.7 to 1.4 Å, and 4 atoms have between them formed 2 F–F bonds of 1.66 to 1.70 Å. At a charge of +1, with one unpaired electron and 95% of the atoms' spin on two F, one F atom nearby moves 2.7 Å, into the empty site, and then has 1 F at 1.69 Å, while 2 other F atoms move 1.4 to 1.5 Å, and 4 atoms have between them formed 2 F–F bonds of 1.52 to 1.69 Å. At a charge of +2, one F atom nearby moves 1.7 Å, and then has 1 F at 1.44 Å, while 4 other F atoms move 1.0 to 1.7 Å, and 6 atoms have between them formed 3 F–F bonds of 1.44 to 1.66 Å.", "Formation energy, not settled: 4.12 eV with the Fermi level in mid-gap (3.74 eV at the valence-band top and −0.39 eV at the conduction-band bottom), under the conditions of growth that favour the defect most, with a chemical potential, counted from the element at 0 K, of −16.94 eV for Hf, in equilibrium with F₂ gas at 1000 K and 1 bar and solid NaF from the Materials Project. Under the conditions that favour it least, it costs 16.94 eV more. Where the energy is below zero, the defect would form until it had moved the Fermi level.", "At a charge of 0 the defect can capture an electron from the conduction-band bottom, which frees 6.41 eV. Its luminescence isn't settled, since the run at a charge of −1 with the atoms held didn't finish.", "At a charge of +4, +2, +1, 0, −1, −2, −3 and −4 at least one starting structure didn't settle, or rearranged the whole cell, and is left out. At a charge of −2 or above, the vacancy's holes can bond the anions around it in many ways. So further starting structures brought those anions together, or moved one towards the empty site. The most promising new structures, if any, were also relaxed in r²SCAN, and count where it finds them clearly lower. A still lower one isn't ruled out.", "These further numbers aren't settled. States at a charge of −1, −2, −3 and −4 aren't counted, since the whole cell rearranged. If they are counted, then by r²SCAN's own states, at +2, +1, 0, −1, −2, −3 and −4, (0/−1) lies 2.12 eV above the valence-band top, (−1/−2) lies 3.77 eV above the valence-band top, (−2/−4) lies 4.08 eV above the valence-band top and the uncounted state at a charge of −3 misses being stable by 0.58 eV. The formation energy in mid-gap is then 2.02 eV, under the conditions of growth that favour the defect most."], "on_the_method": {"known_error": "This sort of defect wasn't checked systematically, but donors' levels deeper than 0.1 eV were 0.4 eV from measured ones on average, and anion vacancies' 0.6 eV; formation energies were 0.5 eV off for Schottky and Frenkel pairs, nearly all in halides, and a like calculation of neutral oxygen vacancies was 0.8 eV off."}}, "run_times": {"this_property": ["Our DFT code, r²SCAN single point (20 atoms, 36 k-points): 10 s on 4 vCPUs (Intel Xeon).", "Our DFT code, HSE06 single point with band energies (20 atoms, 30 k-points, bands at 2 k-points): 86 s on 16 vCPUs (Intel Xeon).", "Our DFT code, r²SCAN single point with band energies (20 atoms, 72 k-points, bands at 4 k-points): 13 s on 4 vCPUs (Intel Xeon).", "Our DFT code, r²SCAN DFPT Γ-point phonons, permittivity and Born charges with their ground state (20 atoms, 36 k-points, further k-points of its own for the field's response): 45 s on 16 vCPUs (Intel Xeon).", "pydefect, finite-size charge corrections, 62 runs: 1 to 4 s each on 4 vCPUs, summing to 2.2 min.", "Its runs, timed or not, include those on the perfect crystal, and any on an element, but not those behind its hull of competing phases."]}}